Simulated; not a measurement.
{"formula": "BaGa4Se7", "space_group": "Pc", "property": "band gap", "method": {"name": "HSE06, without phonons or spin–orbit coupling, but for the values that name the coupling", "program": "dft", "known_error": "In our tests on 150 semiconductors to which it gave 1 to 4 eV, HSE06 missed the measured gap by 0.3 eV on average, and was up to about 1 eV too narrow in ionic ones."}, "notes": ["In our tests on 16 gaps under 4 eV, HSE06 with the coupling was 0.2 eV narrower than measured on average, and it can be 1 eV narrower in an ionic crystal."], "structure": {"cell": {"a": 7.648, "b": 6.523, "c": 14.711, "beta": 121.09}, "sites": [["Ba", "2a", 0, 0.1457, 0], ["Ga", "2a", 0.0737, 0.3431, 0.3194], ["Ga", "2a", 0.3287, 0.1359, 0.8219], ["Ga", "2a", 0.558, 0.3351, 0.3059], ["Ga", "2a", 0.5669, 0.4896, 0.0471], ["Se", "2a", 0.2387, 0.3928, 0.5048], ["Se", "2a", 0.2366, 0.481, 0.7373], ["Se", "2a", 0.4673, 0.0097, 0.2231], ["Se", "2a", 0.5622, 0.1339, 0.0082], ["Se", "2a", 0.7492, 0.4696, 0.7429], ["Se", "2a", 0.7826, 0.3514, 0.4929], ["Se", "2a", 0.9968, 0.0041, 0.7672]], "relaxed_in": "r²SCAN+rVV10", "starting_structure": "a measured one from the Crystallography Open Database"}, "values": {"band_gap_eV": 2.61, "gap_type": "direct", "valence_top_at": "Γ", "conduction_bottom_at": "Γ", "least_direct_gap_eV": 2.61, "band_gap_with_spin_orbit_eV": 2.53}, "measured": ["The measured band gap is 2.91 eV, at 80 K, on a single crystal, taken here to be of the form with space group Pc (quoted by Kostyukova et al., Photonics, 2024).", "A measured gap includes the effects of vibrations and of spin–orbit coupling, which usually narrow it, and an optical one is lower again by the exciton's binding. Where the gap is indirect, a value that isn't said to be direct or indirect may be the lowest direct gap.", "Measured: band gap 2.64 eV.", "Measured: band gap 2.73 eV."], "ground_state": {"method": "r²SCAN+rVV10", "program": "dft", "energy_above_hull_meV_per_atom": 2, "band_gap_eV": 2.12, "magnetic_order": "none"}, "notes_on_the_results": {"notes": ["The gap with spin–orbit coupling is HSE06's, less the 0.08 eV that the coupling takes from the gap in r²SCAN on this structure."]}, "run_times": {"this_property": ["HSE06 single point with band energies (24 atoms, 18 k-points, bands at 7 k-points): 99 s on 32 vCPUs (Intel Xeon).", "r²SCAN single point (24 atoms, 18 k-points): 35 s on 4 vCPUs (Intel Xeon).", "r²SCAN single point (24 atoms, 64 k-points): 21 s on 16 vCPUs (AMD EPYC).", "r²SCAN single point with band energies, 2 runs (24 atoms, 18 k-points): 18 s (bands at 13 k-points) and 41 s (bands at 55 k-points) on 16 vCPUs (AMD EPYC).", "r²SCAN+SOC single point with band energies (24 atoms, 18 k-points, with a search for the band edges over many further k-points): 14 min on 16 vCPUs (Intel Xeon).", "Together these used 4.9 vCPU-hours.", "Of these, the runs added for a study of the band edges with spin–orbit coupling (methods run: r²SCAN, r²SCAN+SOC) used 4.1 vCPU-hours.", "A calculation may also rest on runs that weren't added for it."]}}